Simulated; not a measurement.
{"formula": "KIrTeO6", "space_group": "Imma", "property": "refractive index and optical absorption", "method": {"name": "r²SCAN by independent particles, moved to HSE06's gap, without excitons, local fields, phonons or spin–orbit coupling", "program": "The DFT code (and the DFT code for the ground state's spin–orbit coupling)", "known_error": "We have no test on magnets, and in our tests on 54 other crystals with direct gaps over 1.2 eV, it missed the refractive index measured below the gap by 3% on average."}, "notes": ["Spin–orbit coupling, which is left out, may change the gap and this spectrum.", "The onsets share the error of HSE06's gap. In our one test on a magnet of a 4d or 5d metal HSE06's gap was about 2 eV wider than the measured one, and in 44 magnetic insulators of 3d metals it missed by 0.7 eV on average.", "The remaining notes are on the crystal's structure and ground state.", "The magnetic orders were compared without spin–orbit coupling, which is strong on Ir, and can change which is lowest.", "r²SCAN can choose the wrong magnetic order, or give one to a crystal that really has none."], "caution": "Some of these results are doubtful; see the notes after them.", "values": {"refractive_index_at_long_wavelengths": 2.55, "electronic_permittivity": 6.66, "refractive_index_at_589_nm": 3.09, "refractive_index_at_589_nm_by_polarisation": {"along a": 4.47, "along b": 2.28, "along c": 2.51}, "birefringence_at_long_wavelengths": 0.877, "birefringence_at_589_nm": 2.191, "abbe_number": null, "onset_of_direct_absorption_at_1_per_μm_eV": 1.6, "onset_above_band_gap_eV": 0.21, "onset_of_direct_absorption_at_10_per_μm_eV": 1.87, "direct_absorption_at_589_nm_per_μm": 50, "efficiency_of_an_ideal_solar_cell_0.5_μm_thick_by_direct_absorption_percent": 25.9}, "structure": {"cell": {"a": 7.024, "b": 7.219, "c": 10.05}, "sites": [["K", "4e", 0, 0.25, 0.6255], ["Ir", "4c", 0.25, 0.25, 0.25], ["Te", "4a", 0, 0, 0], ["O", "4e", 0, 0.25, 0.3217], ["O", "4e", 0, 0.25, 0.9291], ["O", "16j", 0.2009, 0.0462, 0.1249]], "relaxed_in": "r²SCAN", "starting_structure": "a calculated one from the Alexandria database"}, "ground_state": {"method": "r²SCAN", "program": "The DFT code, and the DFT code for spin–orbit coupling, in r²SCAN's locally collinear form", "energy_above_hull_meV_per_atom": 6, "magnetic_order": "antiferromagnetic"}, "notes_on_the_results": {"notes": ["Every transition is moved up by 1.11 eV, which makes the least direct gap 1.51 eV, as in HSE06. The band gap in HSE06 is 1.40 eV, and without phonons nothing is absorbed between the two.", "The transition across r²SCAN's least direct gap is forbidden or nearly so: its Kane energy 2|p|²/m is under 0.01 eV. No transition at that point up to 3.0 eV higher has a mean Kane energy of 1 eV.", "Some polarisation reaches 1 per μm at 1.59 eV, and at 1.68 eV all of them do, a spread of 0.09 eV. By axis, it is first reached at 1.59 eV along a, 1.68 eV along b and 1.60 eV along c.", "Up to 9 eV, the mean ε₂, smoothed by 0.1 eV, has peaks of 14 at 2.1 eV, 3.6 at 3.9 eV, 3.6 at 6.0 eV and 3.5 at 8.5 eV.", "Light of 589 nm lies above the direct gap, so the index there is the real part of a complex one, which we haven't tested and which can change fast with the wavelength. The mean index doesn't rise from 656 nm to 486, where it is 4.18 and 1.49, so it has no Abbe number.", "The mean indices, the absorption, its onsets and the efficiency are from n and k averaged over the three principal polarisations, whose permittivities are the eigenvalues of the complex tensor. The electronic permittivity is the mean of those eigenvalues in the static limit, and so needn't be the mean index squared. At 589 nm the three polarisations have indices of 2.28, 2.51 and 4.47, and coefficients 4πk/λ of 9.8, 21 and 120 per μm. Where the polarisations differ much, a real film or powder can be far from their mean, depending on its grains' size and orientation. Strong transitions at lower photon energies push at least one polarisation's ε₁ near or below zero there. Local fields and those transitions' lifetimes would move and weaken that resonance, so the values at this wavelength are only rough.", "Sunlight (AM1.5G) offers 33.0 mA/cm² above the band gap of 1.40 eV, of which a film 500 nm thick on a mirror, with no reflection at its front, absorbs 25.7 by direct transitions. With only the radiative loss of a perfect absorber with that gap, a film's efficiency would be 25.9%. That is as uncertain as the absorption near the edge.", "The shift exceeds the gap that it corrects, so the strength of the absorption near the edge is uncertain. Where that absorption is strong, the index is uncertain too, even at long wavelengths. In a magnet one shift for all transitions is crude, and those within an ion's own shell, which colour many such crystals, are missing. If p, d or f levels of Ir and Te form a band edge, spin–orbit coupling mixes them, which can brighten a weak or forbidden transition, though not one that parity forbids, and can shrink the spread between polarisations.", "HSE06 can hold up moments and open a false gap in a compound of a 4d or 5d metal that is really a metal, as many ruthenates and molybdates are.", "The remaining notes are on the crystal's structure and ground state.", "Without a U, the gap in r²SCAN of a compound with moments on an open d shell can be several times too narrow.", "By the formula's charges, its Ir has four 5d electrons, and in an octahedron spin–orbit coupling usually leaves such an ion with no moment (J = 0). So the real crystal may well have no moments on Ir, and no order of them. In our tests K₂OsBr₆ and Ba₂YIrO₆ kept their moments even with the coupling, though both are really non-magnetic (Warzanowski et al., doi:10.1103/PhysRevB.108.125120, 2023; and Hammerath et al., arXiv:1707.06027, 2017).", "The two runs' gaps are 0.31 eV with the coupling and 0.29 eV without it. The gap with the coupling is given as it stands, so its difference from the ground state's own gap includes the change of PAW data.", "With spin–orbit coupling, Ir's spin density can point many ways within each atom, and r²SCAN has no unique form for that. The run with it takes the locally collinear form, which follows the spin's direction at each point. The gap and Ir's spin can depend strongly on that choice, and on the code. The projected form, which is the DFT code's default and takes only the spin along one axis, tends to give narrower gaps, and the multicollinear form wider ones. None is known to be the most accurate."]}, "run_times": {"this_property": ["HSE06 single point with band energies (36 atoms, 18 k-points, bands at 8 k-points, spin-polarised): 69 s on 32 vCPUs (Intel Xeon).", "r²SCAN single point with independent-particle optics (36 atoms, 72 k-points, 285 bands, k·p interpolation between the k-points, spin-polarised): 2.2 min on 16 vCPUs (Intel Xeon).", "r²SCAN single point with independent-particle optics (36 atoms, 72 k-points, 1 k-point for the optics, 62 empty bands, spin-polarised): 2.6 min on 16 vCPUs (Intel Xeon).", "Together these used 1.9 vCPU-hours."]}}